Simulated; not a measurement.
{"series": "Hf(cyclo[CCHCHCHCH])CpCl2* → HfCpCl2* + cyclo[CCHCHCHCH]* (Cp is cyclopentadienyl, C5H5), on the clean faces of conductors", "what_changes": "the face", "about": "These values are gathered from the members' own records, and the series may have further members that aren't given here. A pair of members is compared in the methods that have both. The methods disagree on it if two put it in opposite orders, each by more than any stated margin, and it's otherwise too close to tell if one is within that margin. Signs are counted likewise. A percentage is null where the mean size is within the margin. Agreement between methods doesn't show that they're right.", "quantities": [{"quantity": "the reaction's energy, in eV", "methods_and_checks": ["Plane-wave PAW DFT. rev-vdW-DF2 made the structures and vibrations, from starts that learned potentials proposed, and r²SCAN+rVV10, optB88-vdW and RPBE are single points on those structures. optB88-vdW is close kin to rev-vdW-DF2, so their agreement shows little, and RPBE has no dispersion, so it binds large fragments too weakly. A star marks what is adsorbed. Each fragment is alone in its cell on a clean face, where a film that grows is crowded and rough. Energies are electronic, with no zero-point energy unless they say so. Against 9 binding energies of H, O and small molecules on Ru, Rh and Ir, derived from measurements, the mean absolute error was 0.33 eV (29% of the mean size) in rev-vdW-DF2, 0.49 (43%) in r²SCAN+rVV10, 0.33 (29%) in optB88-vdW and 0.29 (25%) in RPBE. In rev-vdW-DF2, all of them were too strong. RPBE's error is mostly that of NH₃ and two alkanes, which it binds too weakly or not at all. In rev-vdW-DF2, 7 differences between them of over 0.2 eV (0.61 on average) were 25% off, and 100% had the right sign. So rev-vdW-DF2 missed our pass mark (0.2 eV and 25%, with differences under 50% off and 85% right in sign). Trends between faces are barely tested. No measured case had a halogen, a precursor or a large ligand, or was on Mo or a compound. In all 26 whole reactions that were checked against tabulated enthalpies (of metal halides, carbonyls and RuO₄), all four methods put the way from the gaseous precursor to the film too far uphill, by a mean 1.6 to 1.9 eV a molecule (47% to 57% of the mean size). Their spread doesn't show this error, and how it's shared among the steps is unknown."], "members": [{"member": "HfN(100)", "rev-vdW-DF2": 0.57, "r²SCAN+rVV10": 0.52, "optB88-vdW": 0.55, "RPBE": 0.28}, {"member": "HfSi(210)", "note": "Hf(cyclo[CCHCHCHCH])CpCl2* has a ring that lies on the slab, and holds its Hf by only one carbon, so it's well on the way to splitting.", "rev-vdW-DF2": -0.79, "r²SCAN+rVV10": -0.82, "optB88-vdW": -0.76, "RPBE": -0.77}], "agreement": {"margin": 0.05, "all methods but RPBE": {"on_each_member's_sign": {"agree": 2, "disagree": 0}, "on_each_pair's_order": {"agree": 1, "disagree": 0}}, "all methods": {"on_each_member's_sign": {"agree": 2, "disagree": 0}, "on_each_pair's_order": {"agree": 1, "disagree": 0}}, "r²SCAN+rVV10 against rev-vdW-DF2": {"on_each_member's_sign": {"agree": 2, "disagree": 0}, "on_each_pair's_order": {"agree": 1, "disagree": 0}, "mean_difference": -0.04, "mean_absolute_difference_as_percent_of_the_mean_size": 5.9, "mean_absolute_difference_in_changes_between_members_as_percent_of_their_mean_size": 1.5}, "optB88-vdW against rev-vdW-DF2": {"on_each_member's_sign": {"agree": 2, "disagree": 0}, "on_each_pair's_order": {"agree": 1, "disagree": 0}, "mean_difference": 0.005, "mean_absolute_difference_as_percent_of_the_mean_size": 3.7, "mean_absolute_difference_in_changes_between_members_as_percent_of_their_mean_size": 3.7}, "RPBE against rev-vdW-DF2": {"on_each_member's_sign": {"agree": 2, "disagree": 0}, "on_each_pair's_order": {"agree": 1, "disagree": 0}, "mean_difference": -0.135, "mean_absolute_difference_as_percent_of_the_mean_size": 22.8, "mean_absolute_difference_in_changes_between_members_as_percent_of_their_mean_size": 22.8}}}, {"quantity": "the barrier, as the rise from the reactants to the highest of them, the top and the products, in eV", "methods_and_checks": ["Plane-wave PAW DFT. rev-vdW-DF2 made the structures and vibrations, from starts that learned potentials proposed, and r²SCAN+rVV10, optB88-vdW and RPBE are single points on those structures. optB88-vdW is close kin to rev-vdW-DF2, so their agreement shows little, and RPBE has no dispersion, so it binds large fragments too weakly. A star marks what is adsorbed. Each fragment is alone in its cell on a clean face, where a film that grows is crowded and rough. Energies are electronic, with no zero-point energy unless they say so. Against 15 barriers of small molecules on Ru, Rh, Ir and NiAl, derived from measurements (three are those of functionals that match molecular beams, one of them RPBE), the mean absolute error was 0.41 eV (46% of the mean size) in rev-vdW-DF2, 0.50 (55%) in r²SCAN+rVV10, 0.35 (39%) in optB88-vdW and 0.16 (18%) in RPBE. On average rev-vdW-DF2 put the 7 from the gas 0.56 eV (77%) too low, the 5 splittings on the surface 0.29 eV (31%) too low and the 3 recombinations 0.28 eV (22%) too high. In rev-vdW-DF2, 29 differences between them of over 0.2 eV (0.87 on average) were 58% off, and 86% had the right sign. So rev-vdW-DF2 missed our pass mark (0.2 eV and 25%, with differences under 50% off and 85% right in sign). RPBE met it. Trends between faces are barely tested. No measured case had a halogen, a precursor or a large ligand, or was on Mo or a silicide. In all 26 whole reactions that were checked against tabulated enthalpies (of metal halides, carbonyls and RuO₄), all four methods put the way from the gaseous precursor to the film too far uphill, by a mean 1.6 to 1.9 eV a molecule (47% to 57% of the mean size). Their spread doesn't show this error, and how it's shared among the steps is unknown."], "members": [{"member": "HfN(100)", "note": "The saddle's mode hardly changes the reacting Hf–C distance, so it's mainly another motion, such as a turn, a slide or an approach to the slab.", "rev-vdW-DF2": 1.29, "r²SCAN+rVV10": 1.3, "optB88-vdW": 1.24, "RPBE": 0.92}, {"member": "HfSi(210)", "note": "In DFT a rough band between a minimum of the reactants and one of the products showed no saddle above both, so the top is the highest minimum on it. Hf(cyclo[CCHCHCHCH])CpCl2* has a ring that lies on the slab, and holds its Hf by only one carbon, so it's well on the way to splitting.", "rev-vdW-DF2": 0.62, "r²SCAN+rVV10": 0.63, "optB88-vdW": 0.55, "RPBE": 0.71}], "agreement": {"margin": 0.05, "all methods but RPBE": {"on_each_member's_sign": {"agree": 2, "disagree": 0}, "on_each_pair's_order": {"agree": 1, "disagree": 0}}, "all methods": {"on_each_member's_sign": {"agree": 2, "disagree": 0}, "on_each_pair's_order": {"agree": 1, "disagree": 0}}, "r²SCAN+rVV10 against rev-vdW-DF2": {"on_each_member's_sign": {"agree": 2, "disagree": 0}, "on_each_pair's_order": {"agree": 1, "disagree": 0}, "mean_difference": 0.01, "mean_absolute_difference_as_percent_of_the_mean_size": 1.0, "mean_absolute_difference_in_changes_between_members_as_percent_of_their_mean_size": 0.0}, "optB88-vdW against rev-vdW-DF2": {"on_each_member's_sign": {"agree": 2, "disagree": 0}, "on_each_pair's_order": {"agree": 1, "disagree": 0}, "mean_difference": -0.06, "mean_absolute_difference_as_percent_of_the_mean_size": 6.3, "mean_absolute_difference_in_changes_between_members_as_percent_of_their_mean_size": 3.0}, "RPBE against rev-vdW-DF2": {"on_each_member's_sign": {"agree": 2, "disagree": 0}, "on_each_pair's_order": {"agree": 1, "disagree": 0}, "mean_difference": -0.14, "mean_absolute_difference_as_percent_of_the_mean_size": 24.1, "mean_absolute_difference_in_changes_between_members_as_percent_of_their_mean_size": 68.7}}}]}